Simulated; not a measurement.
{"formula": "In2GaF5", "space_group": "C2/c", "property": "phonon spectrum", "method": {"name": "harmonic phonons by finite displacements in r²SCAN+rVV10", "program": "The DFT code for the forces and phonopy 4.13 for the interpolation, with our own scripts for the force constants and sums", "known_error": "In our tests of r²SCAN on insulators without moments, the highest optical frequency at Γ, without any longitudinal shift, was typically 1.3% from the measured one (91 crystals) and the entropy at 298 K 1.2% (62), with nine in ten within about 6 and 4%, but one soft polar mode was 30% too low."}, "notes": ["The force constants are from frozen waves at 6 distinct wavevectors, on a superlattice that is at least 9 Å across.", "The LO–TO splitting is from Born charges and ε∞ found by perturbation theory with r²SCAN.", "The optical frequencies at Γ are without the shift of the longitudinal modes.", "The sums over the modes are given whether or not the crystal survives to each temperature, and leave out anharmonicity and thermal expansion.", "An instability between the calculated wavevectors could be missed, as could a weak one to a uniform strain.", "The Debye temperature is that of a Debye spectrum with the same mean frequency, and can lie far from the usual one, which rests on the sound waves.", "The dispersion's lines are in the reciprocal axes of the conventional cell, and run from Γ up to the wave that doubles the primitive cell. A point with * is interpolated, which is least sure for the lowest branches, and can make a real mode imaginary. At ζ = 0 the longitudinal modes have their shift for that direction. On a superlattice under 10 Å across, a low mode with * can be off by half or more, as one was in our test of HfVGe. Here the interpolation may well make the lowest modes too soft.", "Wavevectors q are in the reciprocal axes of the conventional cell.", "The remaining notes are on the crystal's structure and ground state.", "The gap of a halide in r²SCAN+rVV10 is typically 25 to 35% too narrow, by our tests."], "caution": "Some of these results are doubtful; see the notes after them.", "structure": {"cell": {"a": 17.785, "b": 4.967, "c": 7.229, "beta": 123.61}, "sites": [["In", "8f", 0.1591, 0.5361, 0.5122], ["Ga", "4a", 0, 0, 0], ["F", "4e", 0, 0.8447, 0.25], ["F", "8f", 0.062, 0.3107, 0.1622], ["F", "8f", 0.111, 0.1574, 0.6039]], "relaxed_in": "r²SCAN+rVV10", "starting_structure": "a calculated one from the Alexandria database"}, "values": {"has_imaginary_modes": null, "highest_frequency_cm-1": 594, "optical_frequencies_at_gamma_cm-1": [33, 42, 46, 46, 53, 60, 64, 71, 72, 84, 88, 103, 109, 121, 131, 145, 153, 156, 161, 174, 175, 178, 180, 182, 203, 221, 230, 257, 275, 288, 291, 299, 300, 305, 336, 363, 372, 386, 444, 481, 486, 527, 533, 536, 560], "highest_longitudinal_frequency_at_gamma_cm-1": 593, "frequencies_at_zone_boundary_cm-1": {"q = (1, 0, 0)": [12, 13, 32, 35, 43, 49, 51, 52, 58, 65, 66, 74, 82, 92, 107, 121, 123, 131, 153, 155, 156, 161, 174, 176, 181, 185, 186, 203, 219, 238, 259, 276, 284, 288, 300, 310, 320, 337, 368, 376, 389, 447, 476, 490, 527, 535, 560, 594], "q = (1/2, 1/2, 0)": [18, 28, 32, 42, 45, 54, 57, 60, 61, 64, 81, 83, 93, 98, 103, 121, 125, 138, 143, 143, 150, 152, 155, 170, 171, 173, 180, 208, 250, 262, 264, 273, 275, 282, 299, 305, 306, 357, 367, 369, 406, 450, 478, 490, 525, 536, 537, 560], "q = (1, 0, 1/2)": [27, 27, 30, 30, 50, 50, 57, 57, 65, 65, 76, 76, 95, 95, 106, 106, 128, 128, 146, 146, 157, 157, 171, 171, 183, 183, 214, 214, 239, 239, 284, 284, 291, 291, 296, 296, 307, 307, 369, 369, 415, 415, 481, 481, 535, 535, 557, 557], "q = (0, 0, 1/2)": [28, 28, 37, 37, 53, 53, 55, 55, 66, 66, 79, 79, 93, 93, 105, 105, 130, 130, 141, 141, 157, 157, 171, 171, 183, 183, 214, 214, 241, 241, 268, 268, 285, 285, 305, 305, 308, 308, 381, 381, 417, 417, 480, 480, 534, 534, 556, 556], "q = (1/2, 1/2, 1/2)": [35, 36, 49, 51, 58, 59, 60, 63, 64, 68, 83, 83, 96, 99, 112, 113, 124, 125, 137, 141, 147, 150, 157, 160, 172, 175, 233, 234, 244, 245, 257, 258, 276, 279, 293, 298, 328, 328, 370, 382, 414, 416, 478, 481, 527, 531, 556, 557]}, "dispersion_cm-1": {"(ζ, 0, 0)": {"ζ = 0": [0, 0, 0, 33, 45, 46, 46, 53, 60, 64, 71, 72, 84, 88, 103, 121, 124, 145, 153, 156, 159, 161, 174, 175, 178, 180, 186, 203, 221, 239, 257, 275, 288, 291, 300, 305, 320, 336, 363, 372, 386, 448, 481, 492, 527, 536, 560, 594], "ζ = 1/2*": [8, 9, 24, 33, 44, 47, 48, 53, 60, 65, 69, 73, 83, 91, 105, 121, 123, 138, 153, 156, 157, 161, 172, 177, 180, 184, 186, 203, 220, 238, 258, 275, 288, 288, 300, 308, 321, 337, 366, 374, 387, 447, 479, 491, 527, 535, 560, 594], "ζ = 1": [12, 13, 32, 35, 43, 49, 51, 52, 58, 65, 66, 74, 82, 92, 107, 121, 123, 131, 153, 155, 156, 161, 174, 176, 181, 185, 186, 203, 219, 238, 259, 276, 284, 288, 300, 310, 320, 337, 368, 376, 389, 447, 476, 490, 527, 535, 560, 594]}, "(0, ζ, 0)": {"ζ = 0": [0, 0, 0, 33, 42, 46, 46, 53, 62, 65, 71, 72, 84, 88, 109, 114, 131, 145, 149, 154, 156, 161, 174, 175, 180, 180, 182, 203, 223, 230, 257, 284, 288, 291, 299, 300, 308, 361, 363, 372, 386, 444, 486, 498, 533, 536, 560, 560], "ζ = 1/2*": [17, 28, 32, 41, 45, 54, 56, 61, 61, 65, 80, 84, 93, 97, 104, 121, 125, 136, 141, 147, 149, 152, 156, 170, 172, 172, 180, 208, 250, 262, 264, 272, 275, 282, 299, 305, 306, 357, 367, 369, 406, 450, 479, 490, 526, 533, 540, 560], "ζ = 1": [12, 13, 32, 35, 43, 49, 51, 52, 58, 65, 66, 74, 82, 92, 107, 121, 123, 131, 153, 155, 156, 161, 174, 176, 181, 185, 186, 203, 219, 238, 259, 276, 284, 288, 300, 310, 320, 337, 368, 376, 389, 447, 476, 490, 527, 535, 560, 594]}, "(0, 0, ζ)": {"ζ = 0": [0, 0, 0, 33, 42, 46, 53, 60, 64, 71, 72, 75, 84, 88, 103, 120, 121, 132, 145, 153, 156, 161, 174, 178, 180, 181, 200, 221, 228, 236, 257, 275, 288, 291, 300, 305, 314, 336, 363, 372, 386, 462, 481, 498, 527, 536, 544, 560], "ζ = 1/4*": [10, 18, 38, 40, 47, 48, 49, 55, 58, 67, 73, 83, 87, 94, 105, 114, 120, 131, 143, 151, 155, 160, 168, 176, 181, 182, 210, 217, 233, 242, 252, 278, 288, 291, 300, 302, 310, 324, 372, 376, 396, 445, 477, 492, 527, 541, 546, 561], "ζ = 1/2": [28, 28, 37, 37, 53, 53, 55, 55, 66, 66, 79, 79, 93, 93, 105, 105, 130, 130, 141, 141, 157, 157, 171, 171, 183, 183, 214, 214, 241, 241, 268, 268, 285, 285, 305, 305, 308, 308, 381, 381, 417, 417, 480, 480, 534, 534, 556, 556]}}, "density_of_states": {"bin_width_cm-1": 40, "percent_of_modes": [6, 17, 10, 13, 9, 5, 7, 10, 2, 5, 2, 2, 3, 7, 1]}, "mean_frequency_cm-1": 220, "mean_frequency_by_element_cm-1": {"In": 71, "Ga": 252, "F": 273}, "debye_temperature_of_the_mean_frequency_K": 422, "widest_gap_cm-1": 27, "branch_groups": [{"branches": 42, "range_cm-1": [0, 465], "kinetic_energy_percent": {"F": 60, "In": 29, "Ga": 12}}, {"branches": 2, "range_cm-1": [476, 498], "kinetic_energy_percent": {"F": 76, "Ga": 24}}, {"branches": 4, "range_cm-1": [525, 594], "kinetic_energy_percent": {"F": 86, "Ga": 14}}], "zero_point_energy_meV_per_atom": 40.9, "vibrational_free_energy_meV_per_atom": {"50 K": 40, "100 K": 35, "200 K": 15, "298 K": -14, "600 K": -145, "1000 K": -377}, "vibrational_entropy_J_per_K_mol_atoms": {"50 K": 5.7, "100 K": 13.0, "200 K": 24.5, "298 K": 32.9, "600 K": 49.1, "1000 K": 61.6}, "isochoric_heat_capacity_J_per_K_mol_atoms": {"50 K": 7.7, "100 K": 13.6, "200 K": 19.6, "298 K": 22.0, "600 K": 24.1, "1000 K": 24.6}, "isochoric_specific_heat_at_298_K_J_per_g_K": 0.447, "mean_on_site_force_constant_N_per_m": {"In": 48, "Ga": 354, "F": 108}, "rms_displacement_along_one_axis_at_298_K_Å": null, "rms_displacement_along_one_axis_at_0_K_Å": null, "rms_displacement_by_axis_at_298_K_Å": null}, "ground_state": {"method": "r²SCAN+rVV10", "program": "dft", "energy_above_hull_meV_per_atom": 35, "magnetic_order": "none"}, "notes_on_the_results": {"notes": ["No mode is imaginary at the wavevectors that were calculated. Between them the interpolation dips to 18i cm⁻¹ in a few modes, which is probably its own error. Calculated directly at q = (1/4, 1/4, 0), where it gave 14i, the lowest mode is 13 cm⁻¹.", "The zone's boundary is listed only where a wave doubles the cell. The softest mode there has 60% of its kinetic energy on In, 23% on F and 17% on Ga, and moves the atoms mostly along b.", "The displacements are unsettled and may be far off, and the sums at 50 to 200 K are less sure than the rest, since they rest on the longest waves, which the interpolation makes too soft.", "A mode at Γ or on the zone's boundary is too soft, beside the calculation's noise, to be sure of its frequency or that it's real.", "The remaining notes are on the crystal's structure and ground state.", "The crystal's relaxation moved far from the starting structure."]}, "run_times": {"this_property": ["r²SCAN+rVV10 single point, 144 runs: from 9 s (16 atoms, 120 k-points) to 62 s (64 atoms, 24 k-points) on 16 vCPUs, summing to 73 min.", "r²SCAN DFPT permittivity and Born charges with their ground state (16 atoms, 72 k-points, further k-points of its own for the field's response): 32 s on 16 vCPUs (AMD EPYC).", "phonopy, phonon spectrum and thermal properties from given force constants (16 atoms): 23 s on 4 vCPUs (Intel Xeon).", "phonopy, phonon density of states from given force constants (16 atoms): 9 s on 4 vCPUs (Intel Xeon).", "phonopy, phonon dispersion from given force constants (16 atoms): 1 s on 4 vCPUs (Intel Xeon).", "Together these used 20 vCPU-hours."]}}